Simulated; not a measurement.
{"material": "amorphous La₀.₉Ti₀.₁O₁.₅₅ on SiGe", "family": "amorphous insulators on silicon, germanium and other cubic channels", "design": {"channel": "SiGe", "host": "La", "guest": "Ti", "share": 0.1, "nitrogen": 0}, "what": "one periodic stack of amorphous La₀.₉Ti₀.₁O₁.₅₅ and SiGe(001), with two interfaces", "formula": "La38Ti4Ge44O81Si44", "method": "A stack is periodic, with two abrupt interfaces on SiGe(001), and has no native oxide, interlayer, hydrogen or fixed charge. The insulator has just enough extra anions to take the electrons of the faces' cut bonds. The channel is an unstrained, ordered cell of eight atoms, and not a random alloy. The insulator was melted and quenched between the faces by the learned potential PET-MAD, with every mass set to 25 u, under restraints that keep the channel whole, its back bonds free of anions, the anions apart and the film unpolarised. Then r²SCAN relaxed it for up to about eight steps at one k-point, with the channel's inner planes held, and lined up the two sides by the potentials at their atoms. The insulator's edges are medians over 6 cells of the glass alone, which PET-MAD quenched and r²SCAN relaxed. They are from PBE0 with 1/ε∞ of exact exchange, in one snapshot of PET-MAD's zero-point and 300 K vibrations. The channel's edges are HSE06's at r²SCAN's lattice, with the valence edge raised as spin–orbit coupling raises r²SCAN's. The code is our DFT code, but for the channel's lattice and spin–orbit shift and the glass's ε∞, which are VASP's.", "check_against_measurements": {"summary": "This method failed its check, against internal photoemission from one group on 12 channels and photoemission from seven groups on silicon. Between channels, a change in the insulator's conduction edge over the channel's valence edge was 0.68 eV off (root mean square), where 0.5 was allowed and predicting no change gives 0.70. A change of insulator was 0.69 eV off for electrons, against 0.64, and 0.87 for holes, against 0.92. Without silica, both were about twice as far off as predicting no change. Against internal photoemission, the conduction edges of insulators other than silica lay 0.5 eV too low on silicon, on average, and 0.5 eV too high on germanium. Barriers for holes were 0.7 eV too high on average, and Al₂O₃'s and HfO₂'s on silicon 0.9 to 2.3 eV too high. Nine of the alloy channels weren't compared, SiGe among them. The channel's gap, which the barrier for electrons subtracts, is unchecked, as are the density, the permittivity and the bonds.", "properties": {}}, "caveats": ["The potential feels no long-range field, and it sets where the ions near the interface end up, and so the interface's dipole. Melting eight pairs again in r²SCAN moved their mean barriers by up to 0.7 eV, and the standard errors leave that out.", "A stack has a gap if r²SCAN gives it over 0.3 eV at its one k-point. The others are averaged in, and the mean is unsound if they are the majority.", "By our own rule, a cell is partly crystallised if its cations' strongest Bragg peak is over half a perfect crystal's. Glassy ones have 0.15 to 0.4 of it, and some lie between.", "The hybrid's gaps of these glasses can miss those of real films by about 2 eV either way. Silica's is 9.9 eV against a measured 8.9 (Afanas'ev and Stesmans, 2000)."], "this_stack": {"electron_barrier_ev": 2.694, "hole_barrier_ev": 1.537, "r2scan_gap_at_one_k_point_ev": 0.502}, "mean_of_all_stacks": {"electron_barrier_ev": 2.375, "hole_barrier_ev": 1.857, "percent_with_a_gap": 90.0}, "partly_crystallised": false, "strongest_bragg_peak_of_the_cations": 0.259, "mean_atom_of_the_channel_faces": {"bonds_to_insulator_anions": 1.875, "bonds_to_insulator_cations": 0.0, "bonds_along_the_face": 0.125, "share_with_under_four_bonds": 0.062}, "largest_force_left_ev_angstrom": 1.888, "quench_ps": 13.8, "structure_from_learned_potential": {"lattice_angstrom": [[11.106, 0.0, 0.0], [0.0, 11.106, 0.0], [0.0, 0.0, 33.105]], "sites_fractional": [["Si", 0.0253, 0.0221, 0.4228], ["Ge", 0.2264, 0.2374, 0.4158], ["Si", 0.9856, 0.4763, 0.4245], ["Ge", 0.2697, 0.7779, 0.4224], ["Si", 0.4875, 0.973, 0.4158], ["Ge", 0.7698, 0.2775, 0.4179], ["Si", 0.5385, 0.5258, 0.4219], ["Ge", 0.7421, 0.7507, 0.4255], ["Si", 0.1109, 0.3763, 0.376], ["Ge", 0.3831, 0.126, 0.3776], ["Si", 0.1214, 0.8792, 0.3794], ["Ge", 0.3842, 0.6269, 0.3808], ["Si", 0.6268, 0.386, 0.3762], ["Ge", 0.8833, 0.1244, 0.3788], ["Si", 0.6238, 0.8631, 0.3756], ["Ge", 0.8823, 0.6295, 0.383], ["Si", 0.0, 0.2479, 0.3343], ["Ge", 0.2482, 0.0021, 0.3362], ["Si", 0.0039, 0.7494, 0.3378], ["Ge", 0.2481, 0.5027, 0.3378], ["Si", 0.5056, 0.2534, 0.3362], ["Ge", 0.7468, 0.0008, 0.3369], ["Si", 0.4999, 0.746, 0.3345], ["Ge", 0.7557, 0.5088, 0.3361], ["Si", 0.1223, 0.125, 0.2935], ["Ge", 0.3778, 0.375, 0.2935], ["Si", 0.1223, 0.625, 0.2935], ["Ge", 0.3778, 0.875, 0.2935], ["Si", 0.6223, 0.125, 0.2935], ["Ge", 0.8778, 0.375, 0.2935], ["Si", 0.6223, 0.625, 0.2935], ["Ge", 0.8778, 0.875, 0.2935], ["Si", 0.0027, 0.0, 0.2516], ["Ge", 0.2472, 0.25, 0.2516], ["Si", 0.0027, 0.5, 0.2516], ["Ge", 0.2472, 0.75, 0.2516], ["Si", 0.5027, 0.0, 0.2516], ["Ge", 0.7472, 0.25, 0.2516], ["Si", 0.5027, 0.5, 0.2516], ["Ge", 0.7472, 0.75, 0.2516], ["Si", 0.1223, 0.375, 0.2097], ["Ge", 0.3778, 0.125, 0.2097], ["Si", 0.1223, 0.875, 0.2097], ["Ge", 0.3778, 0.625, 0.2097], ["Si", 0.6223, 0.375, 0.2097], ["Ge", 0.8778, 0.125, 0.2097], ["Si", 0.6223, 0.875, 0.2097], ["Ge", 0.8778, 0.625, 0.2097], ["Si", 0.0027, 0.25, 0.1677], ["Ge", 0.2472, 0.0, 0.1677], ["Si", 0.0027, 0.75, 0.1677], ["Ge", 0.2472, 0.5, 0.1677], ["Si", 0.5027, 0.25, 0.1677], ["Ge", 0.7472, 0.0, 0.1677], ["Si", 0.5027, 0.75, 0.1677], ["Ge", 0.7472, 0.5, 0.1677], ["Si", 0.1223, 0.125, 0.1258], ["Ge", 0.3778, 0.375, 0.1258], ["Si", 0.1223, 0.625, 0.1258], ["Ge", 0.3778, 0.875, 0.1258], ["Si", 0.6223, 0.125, 0.1258], ["Ge", 0.8778, 0.375, 0.1258], ["Si", 0.6223, 0.625, 0.1258], ["Ge", 0.8778, 0.875, 0.1258], ["Si", 0.0034, 0.9992, 0.081], ["Ge", 0.2457, 0.2545, 0.0819], ["Si", 0.9992, 0.5052, 0.0832], ["Ge", 0.2465, 0.7526, 0.0842], ["Si", 0.5002, 0.0041, 0.0859], ["Ge", 0.7505, 0.2477, 0.0844], ["Si", 0.5027, 0.5006, 0.0825], ["Ge", 0.7513, 0.7456, 0.0833], ["Si", 0.1169, 0.3808, 0.0398], ["Ge", 0.3933, 0.1391, 0.0427], ["Si", 0.1332, 0.8792, 0.0392], ["Ge", 0.3796, 0.6348, 0.0422], ["Si", 0.6277, 0.3731, 0.0422], ["Ge", 0.8754, 0.1244, 0.0391], ["Si", 0.6232, 0.8822, 0.0461], ["Ge", 0.9009, 0.6477, 0.0391], ["Si", 0.9758, 0.2715, 0.9979], ["Ge", 0.2813, 0.0018, 0.001], ["Si", 0.0871, 0.7754, 0.9787], ["Ge", 0.2346, 0.5282, 0.9999], ["Si", 0.5532, 0.2164, 0.0004], ["Ge", 0.6988, 0.0403, 0.0026], ["Si", 0.4878, 0.782, 0.0033], ["Ge", 0.7737, 0.4934, 0.0053], ["O", 0.3582, 0.7988, 0.8615], ["O", 0.066, 0.512, 0.4625], ["La", 0.1352, 0.6631, 0.892], ["O", 0.1204, 0.3063, 0.6056], ["O", 0.3528, 0.5102, 0.6434], ["La", 0.3883, 0.6438, 0.7151], ["La", 0.0497, 0.5228, 0.7737], ["O", 0.727, 0.6468, 0.8082], ["O", 0.2033, 0.5424, 0.7289], ["O", 0.5667, 0.1237, 0.7691], ["La", 0.9463, 0.694, 0.6586], ["O", 0.5618, 0.7847, 0.7281], ["O", 0.7636, 0.9431, 0.7923], ["O", 0.7509, 0.1992, 0.8256], ["La", 0.3291, 0.2676, 0.5742], ["La", 0.3753, 0.1476, 0.8423], ["La", 0.6111, 0.7886, 0.6545], ["La", 0.7349, 0.3314, 0.5337], ["O", 0.1727, 0.6152, 0.8251], ["O", 0.4788, 0.4558, 0.4589], ["O", 0.3341, 0.1286, 0.5247], ["O", 0.3984, 0.8906, 0.9867], ["O", 0.4779, 0.2486, 0.6249], ["O", 0.9046, 0.4127, 0.838], ["O", 0.6591, 0.3043, 0.6813], ["O", 0.7147, 0.2255, 0.4651], ["La", 0.8577, 0.7971, 0.8364], ["O", 0.1685, 0.1509, 0.8743], ["La", 0.2722, 0.5172, 0.4797], ["O", 0.7073, 0.3347, 0.5986], ["O", 0.1008, 0.4507, 0.9055], ["O", 0.3534, 0.7779, 0.7701], ["La", 0.2024, 0.931, 0.6426], ["O", 0.3834, 0.2856, 0.7886], ["La", 0.2205, 0.2942, 0.9274], ["O", 0.0498, 0.8629, 0.6828], ["O", 0.901, 0.1715, 0.6397], ["O", 0.9586, 0.8241, 0.9623], ["O", 0.9582, 0.9756, 0.4624], ["Ti", 0.5743, 0.9566, 0.5546], ["O", 0.7085, 0.9819, 0.9522], ["La", 0.1889, 0.8511, 0.8053], ["O", 0.0283, 0.2145, 0.9571], ["La", 0.7053, 0.4303, 0.8252], ["La", 0.5611, 0.4477, 0.6321], ["La", 0.8962, 0.451, 0.9088], ["O", 0.7848, 0.7112, 0.6149], ["O", 0.372, 0.3392, 0.8801], ["O", 0.3009, 0.1045, 0.6217], ["O", 0.3507, 0.2834, 0.6972], ["La", 0.3357, 0.6642, 0.5952], ["O", 0.6335, 0.102, 0.535], ["O", 0.5247, 0.0564, 0.8787], ["Ti", 0.7218, 0.0997, 0.783], ["La", 0.7551, 0.0081, 0.4807], ["O", 0.2775, 0.3079, 0.4599], ["O", 0.2044, 0.8183, 0.5821], ["O", 0.5468, 0.7303, 0.9622], ["O", 0.6312, 0.6284, 0.4376], ["La", 0.762, 0.7581, 0.9403], ["O", 0.9319, 0.2631, 0.5544], ["O", 0.0553, 0.0584, 0.7805], ["O", 0.4826, 0.5304, 0.7722], ["O", 0.2401, 0.7332, 0.4722], ["La", 0.7223, 0.6305, 0.7367], ["La", 0.9953, 0.2046, 0.83], ["La", 0.1761, 0.4248, 0.6687], ["La", 0.4667, 0.8826, 0.9108], ["O", 0.8776, 0.3843, 0.4381], ["O", 0.904, 0.6545, 0.8941], ["O", 0.5473, 0.6379, 0.5933], ["O", 0.0625, 0.8489, 0.8646], ["O", 0.5296, 0.2509, 0.9539], ["O", 0.5278, 0.0632, 0.6788], ["Ti", 0.0065, 0.1845, 0.5966], ["La", 0.7148, 0.6739, 0.5544], ["O", 0.5138, 0.5427, 0.8589], ["O", 0.5619, 0.0319, 0.4523], ["O", 0.3748, 0.8977, 0.4345], ["O", 0.7272, 0.4045, 0.7566], ["O", 0.6855, 0.8675, 0.5258], ["O", 0.1319, 0.1166, 0.4351], ["La", 0.6804, 0.1533, 0.6317], ["O", 0.8764, 0.3748, 0.9842], ["O", 0.9103, 0.5416, 0.71], ["O", 0.6521, 0.8026, 0.8819], ["O", 0.8195, 0.1342, 0.7407], ["La", 0.7049, 0.1413, 0.8971], ["O", 0.5008, 0.336, 0.5362], ["La", 0.5229, 0.4536, 0.9216], ["O", 0.0653, 0.3078, 0.715], ["La", 0.0315, 0.4649, 0.5628], ["O", 0.5878, 0.5771, 0.6854], ["O", 0.6228, 0.9483, 0.6063], ["O", 0.8353, 0.515, 0.5408], ["La", 0.2356, 0.9455, 0.5296], ["O", 0.3119, 0.0251, 0.7918], ["O", 0.9032, 0.0847, 0.8828], ["La", 0.2083, 0.1918, 0.7501], ["La", 0.8584, 0.3212, 0.7047], ["O", 0.1402, 0.3437, 0.8], ["O", 0.9836, 0.7739, 0.7802], ["O", 0.6953, 0.3568, 0.8939], ["La", 0.0668, 0.0023, 0.916], ["O", 0.0855, 0.0516, 0.5815], ["O", 0.1135, 0.6269, 0.9796], ["O", 0.1821, 0.8197, 0.9441], ["O", 0.3747, 0.7801, 0.6556], ["La", 0.4731, 0.2245, 0.4821], ["La", 0.9276, 0.9356, 0.735], ["La", 0.532, 0.3307, 0.7383], ["O", 0.2397, 0.4919, 0.5456], ["La", 0.4512, 0.9583, 0.7402], ["O", 0.0742, 0.559, 0.6223], ["La", 0.5195, 0.7141, 0.8198], ["La", 0.3277, 0.4588, 0.8209], ["O", 0.2517, 0.07, 0.9543], ["Ti", 0.394, 0.1501, 0.6645], ["O", 0.7961, 0.7949, 0.6974], ["O", 0.3197, 0.4722, 0.9587], ["O", 0.4276, 0.8903, 0.5481], ["O", 0.7259, 0.5429, 0.9563], ["O", 0.2932, 0.0455, 0.7006]]}, "structure_after_r2scan": {"lattice_angstrom": [[11.106, 0.0, 0.0], [0.0, 11.106, 0.0], [0.0, 0.0, 33.105]], "sites_fractional": [["Si", 0.0135, 0.0152, 0.423], ["Ge", 0.2188, 0.2281, 0.4182], ["Si", 0.987, 0.4729, 0.4255], ["Ge", 0.2713, 0.7733, 0.4223], ["Si", 0.4953, 0.9686, 0.4174], ["Ge", 0.7636, 0.2793, 0.4166], ["Si", 0.5352, 0.5163, 0.4186], ["Ge", 0.7387, 0.7417, 0.4337], ["Si", 0.1132, 0.3735, 0.376], ["Ge", 0.3822, 0.1221, 0.3781], ["Si", 0.1203, 0.8759, 0.3798], ["Ge", 0.3827, 0.6245, 0.3798], ["Si", 0.6271, 0.3829, 0.3728], ["Ge", 0.8781, 0.1239, 0.3789], ["Si", 0.6324, 0.8575, 0.3765], ["Ge", 0.8809, 0.631, 0.3826], ["Si", 0.998, 0.2469, 0.3351], ["Ge", 0.2463, 0.9999, 0.337], ["Si", 0.0036, 0.7486, 0.3375], ["Ge", 0.2479, 0.5009, 0.3375], ["Si", 0.5026, 0.2504, 0.3358], ["Ge", 0.7456, 0.9989, 0.3369], ["Si", 0.5018, 0.7477, 0.3355], ["Ge", 0.7577, 0.5095, 0.3359], ["Si", 0.1223, 0.125, 0.2935], ["Ge", 0.3778, 0.375, 0.2935], ["Si", 0.1223, 0.625, 0.2935], ["Ge", 0.3778, 0.875, 0.2935], ["Si", 0.6223, 0.125, 0.2935], ["Ge", 0.8778, 0.375, 0.2935], ["Si", 0.6223, 0.625, 0.2935], ["Ge", 0.8778, 0.875, 0.2935], ["Si", 0.0027, 0.0, 0.2516], ["Ge", 0.2472, 0.25, 0.2516], ["Si", 0.0027, 0.5, 0.2516], ["Ge", 0.2472, 0.75, 0.2516], ["Si", 0.5027, 0.0, 0.2516], ["Ge", 0.7472, 0.25, 0.2516], ["Si", 0.5027, 0.5, 0.2516], ["Ge", 0.7472, 0.75, 0.2516], ["Si", 0.1223, 0.375, 0.2097], ["Ge", 0.3778, 0.125, 0.2097], ["Si", 0.1223, 0.875, 0.2097], ["Ge", 0.3778, 0.625, 0.2097], ["Si", 0.6223, 0.375, 0.2097], ["Ge", 0.8778, 0.125, 0.2097], ["Si", 0.6223, 0.875, 0.2097], ["Ge", 0.8778, 0.625, 0.2097], ["Si", 0.0027, 0.25, 0.1677], ["Ge", 0.2472, 0.0, 0.1677], ["Si", 0.0027, 0.75, 0.1677], ["Ge", 0.2472, 0.5, 0.1677], ["Si", 0.5027, 0.25, 0.1677], ["Ge", 0.7472, 0.0, 0.1677], ["Si", 0.5027, 0.75, 0.1677], ["Ge", 0.7472, 0.5, 0.1677], ["Si", 0.1223, 0.125, 0.1258], ["Ge", 0.3778, 0.375, 0.1258], ["Si", 0.1223, 0.625, 0.1258], ["Ge", 0.3778, 0.875, 0.1258], ["Si", 0.6223, 0.125, 0.1258], ["Ge", 0.8778, 0.375, 0.1258], ["Si", 0.6223, 0.625, 0.1258], ["Ge", 0.8778, 0.875, 0.1258], ["Si", 0.0028, 0.9997, 0.0817], ["Ge", 0.2469, 0.2514, 0.0822], ["Si", 0.0047, 0.507, 0.0822], ["Ge", 0.2489, 0.7516, 0.0844], ["Si", 0.4972, 0.005, 0.0849], ["Ge", 0.7515, 0.2465, 0.085], ["Si", 0.5029, 0.5005, 0.0829], ["Ge", 0.7436, 0.7577, 0.0823], ["Si", 0.1171, 0.3761, 0.0407], ["Ge", 0.3884, 0.135, 0.0398], ["Si", 0.1334, 0.8798, 0.0406], ["Ge", 0.3798, 0.6302, 0.0419], ["Si", 0.625, 0.3688, 0.0435], ["Ge", 0.8741, 0.1228, 0.0397], ["Si", 0.6139, 0.8835, 0.0426], ["Ge", 0.8726, 0.6355, 0.0381], ["Si", 0.9759, 0.2698, 0.9994], ["Ge", 0.2734, 0.9979, 0.9974], ["Si", 0.0706, 0.7616, 0.9852], ["Ge", 0.2362, 0.5171, 0.0014], ["Si", 0.5533, 0.2142, 0.9996], ["Ge", 0.7012, 0.0401, 0.0014], ["Si", 0.4775, 0.7767, 0.0005], ["Ge", 0.763, 0.478, 0.0007], ["O", 0.3353, 0.8308, 0.8547], ["O", 0.0653, 0.5031, 0.4642], ["La", 0.1021, 0.6679, 0.888], ["O", 0.068, 0.3135, 0.5885], ["O", 0.3112, 0.5237, 0.6414], ["La", 0.3441, 0.6387, 0.7101], ["La", 0.0149, 0.5431, 0.7679], ["O", 0.6841, 0.642, 0.8051], ["O", 0.1541, 0.5436, 0.7185], ["O", 0.5267, 0.1092, 0.7729], ["La", 0.9032, 0.6965, 0.6554], ["O", 0.5228, 0.7762, 0.7397], ["O", 0.7402, 0.9433, 0.7932], ["O", 0.7267, 0.1967, 0.8242], ["La", 0.2776, 0.2424, 0.5676], ["La", 0.362, 0.1333, 0.8347], ["La", 0.5774, 0.797, 0.6493], ["La", 0.7, 0.3667, 0.5273], ["O", 0.1465, 0.6215, 0.8228], ["O", 0.4786, 0.4388, 0.4542], ["O", 0.3644, 0.0774, 0.5276], ["O", 0.3825, 0.8787, 0.9836], ["O", 0.428, 0.2508, 0.617], ["O", 0.8701, 0.4241, 0.8328], ["O", 0.626, 0.3105, 0.6734], ["O", 0.6972, 0.2387, 0.4627], ["La", 0.8181, 0.7835, 0.8333], ["O", 0.1542, 0.1453, 0.8686], ["La", 0.2829, 0.5017, 0.485], ["O", 0.6632, 0.3556, 0.5905], ["O", 0.0861, 0.4494, 0.9], ["O", 0.2932, 0.7789, 0.7621], ["La", 0.1705, 0.9266, 0.6442], ["O", 0.3455, 0.2796, 0.7836], ["La", 0.2081, 0.2933, 0.9216], ["O", 0.0078, 0.8612, 0.6803], ["O", 0.8584, 0.1472, 0.6174], ["O", 0.9238, 0.766, 0.9851], ["O", 0.9416, 0.9702, 0.4615], ["Ti", 0.5037, 0.9737, 0.5469], ["O", 0.7189, 0.9846, 0.9512], ["La", 0.148, 0.8657, 0.8014], ["O", 0.0387, 0.2082, 0.9616], ["La", 0.6666, 0.4326, 0.8211], ["La", 0.5158, 0.4522, 0.6295], ["La", 0.8773, 0.439, 0.9028], ["O", 0.7517, 0.7465, 0.6093], ["O", 0.3594, 0.3268, 0.8762], ["O", 0.2514, 0.1033, 0.6185], ["O", 0.3155, 0.2896, 0.6919], ["La", 0.3079, 0.6749, 0.5916], ["O", 0.604, 0.1348, 0.5359], ["O", 0.511, 0.0567, 0.8777], ["Ti", 0.6874, 0.0946, 0.7831], ["La", 0.758, 0.0495, 0.4969], ["O", 0.2623, 0.2894, 0.4642], ["O", 0.1613, 0.8217, 0.5808], ["O", 0.5346, 0.7209, 0.9598], ["O", 0.6291, 0.6158, 0.4353], ["La", 0.7452, 0.7512, 0.9389], ["O", 0.8694, 0.2402, 0.5359], ["O", 0.0189, 0.0586, 0.7768], ["O", 0.4343, 0.5255, 0.7688], ["O", 0.2371, 0.7253, 0.4707], ["La", 0.6816, 0.6275, 0.7331], ["La", 0.9631, 0.2151, 0.825], ["La", 0.1326, 0.4233, 0.6608], ["La", 0.4562, 0.8811, 0.9048], ["O", 0.8732, 0.3856, 0.435], ["O", 0.8845, 0.6505, 0.8948], ["O", 0.5198, 0.6433, 0.5915], ["O", 0.0207, 0.8582, 0.8635], ["O", 0.5338, 0.2526, 0.9536], ["O", 0.4913, 0.0842, 0.6778], ["Ti", 0.9643, 0.1836, 0.5774], ["La", 0.6742, 0.7041, 0.5505], ["O", 0.4725, 0.548, 0.8572], ["O", 0.5689, 0.0327, 0.4523], ["O", 0.382, 0.8891, 0.4331], ["O", 0.682, 0.3971, 0.7529], ["O", 0.6421, 0.8988, 0.5226], ["O", 0.124, 0.1063, 0.4348], ["La", 0.6383, 0.1623, 0.6186], ["O", 0.8751, 0.3689, 0.9829], ["O", 0.8696, 0.5377, 0.7068], ["O", 0.6484, 0.8093, 0.883], ["O", 0.7732, 0.1308, 0.7382], ["La", 0.6854, 0.1514, 0.8967], ["O", 0.4223, 0.3533, 0.5293], ["La", 0.5011, 0.4568, 0.9171], ["O", 0.0249, 0.2904, 0.7021], ["La", 0.0041, 0.4942, 0.5547], ["O", 0.5495, 0.597, 0.6795], ["O", 0.5521, 0.9642, 0.5988], ["O", 0.8047, 0.5441, 0.5342], ["La", 0.2041, 0.9237, 0.5256], ["O", 0.2765, 0.0268, 0.7838], ["O", 0.8945, 0.1498, 0.8888], ["La", 0.1685, 0.1941, 0.7445], ["La", 0.8175, 0.3221, 0.7026], ["O", 0.0983, 0.3524, 0.7926], ["O", 0.9469, 0.766, 0.7761], ["O", 0.6716, 0.3646, 0.8899], ["La", 0.05, 0.0177, 0.9106], ["O", 0.0681, 0.0717, 0.5571], ["O", 0.1163, 0.6204, 0.986], ["O", 0.1218, 0.8211, 0.9446], ["O", 0.3447, 0.7959, 0.6567], ["La", 0.4674, 0.2166, 0.4823], ["La", 0.8872, 0.9341, 0.7331], ["La", 0.4968, 0.3081, 0.7339], ["O", 0.2124, 0.5251, 0.5455], ["La", 0.4105, 0.954, 0.7344], ["O", 0.0238, 0.5606, 0.6176], ["La", 0.4667, 0.7096, 0.8082], ["La", 0.2885, 0.4479, 0.8185], ["O", 0.245, 0.0574, 0.9497], ["Ti", 0.3538, 0.1563, 0.66], ["O", 0.751, 0.796, 0.6946], ["O", 0.3088, 0.4626, 0.958], ["O", 0.3955, 0.8466, 0.5442], ["O", 0.7133, 0.5318, 0.954], ["O", 0.2552, 0.0509, 0.696]]}, "definitions": "The barrier for holes is the channel's valence edge less the insulator's, and that for electrons is the insulator's conduction edge less the channel's. By our own rule, the glass's valence edge passes over one filled level for every 20 anions, which in oxides usually puts it 0.2 to 0.7 eV under the highest, and with nitrogen can put it further. Its conduction edge passes over up to as many empty levels that are spread over fewer than ten atoms.", "run_times": ["r²SCAN and HSE06 on the channel's crystal in our DFT code (8 atoms): 40 s on 16 vCPUs (AMD EPYC).", "melt, quench and vibrations of the glass with PET-MAD, 6 runs (92 atoms): 1,781 to 1,910 s each on 4 vCPUs (AMD EPYC).", "r²SCAN relaxation of the glass in our DFT code, 6 runs (92 atoms): 167 to 620 s each on 16 vCPUs (AMD EPYC).", "levels of the glass in our DFT code, once with HSE06 and twice with dielectric-dependent PBE0, 6 runs (92 atoms): 241 to 458 s each on 16 vCPUs (AMD EPYC, Intel Xeon).", "melt and quench of the insulator on the channel with PET-MAD, 10 runs (211 atoms): 438 to 1,113 s each on 16 vCPUs (AMD EPYC, Intel Xeon).", "r²SCAN relaxation of the stack in our DFT code, 10 runs (211 atoms): 295 to 968 s each on 16 vCPUs (Intel Xeon)."]}